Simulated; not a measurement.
{"formula": "RbNbO3", "space_group": "P4mm", "property": "point defect", "of": {"defect": "Rb vacancy"}, "method": {"name": "HSE06 supercell at one k-point, with the atoms held where r²SCAN left them after a search in PBEsol, and corrected for its size", "program": "VASP 6.6.1, with our DFT code for the band gap and the permittivities, and pydefect 0.10.1 for the correction"}, "notes": ["Charges from +1 to −1 were calculated, in a supercell of 50 atoms whose images lie 10.2 Å apart. There, at one mean-value k-point, away from Γ, VASP relaxed seven defect structures with PBEsol, and then, with r²SCAN, the best at each charge that the defect held. A relaxation stops, often at its first step in the second functional, once it is predicted to gain under 4 meV more in the first or 8 meV in the second, and that gain is counted. One that runs out of steps may have up to 50 meV left. The size correction (after Kumagai and Oba) uses a static permittivity of 6 to 42 by axis.", "In such a compound of Nb, HSE06's gap may be too wide as well as too narrow, and the levels' depths err with it.", "The remaining notes are on the crystal's structure and ground state.", "The measured crystal that matches it was made under high pressure, and may be only metastable at normal pressure.", "A real form can lie above another if it is made at high pressure or temperature. DFT can also misrank two forms, as r²SCAN puts rutile above anatase, and hcp Co above bcc.", "The gap in r²SCAN is typically 20 to 30% too narrow, by our tests."], "caution": "Some of these results are doubtful; see the notes after them.", "values": {"host_band_gap_eV": 3.06, "stable_charges": null, "transition_levels": [{"charges": "+1/0", "above_valence_band_eV": null, "below_conduction_band_eV": null}, {"charges": "0/-1", "above_valence_band_eV": null, "below_conduction_band_eV": null}]}, "structure": {"cell": {"a": 3.837, "c": 5.506}, "sites": [["Rb", "1a", 0, 0, 0], ["Nb", "1b", 0.5, 0.5, 0.5083], ["O", "1b", 0.5, 0.5, 0.1854], ["O", "2c", 0.5, 0, 0.5974]], "relaxed_in": "r²SCAN", "starting_structure": "a measured one from the Crystallography Open Database"}, "ground_state": {"method": "r²SCAN", "program": "our DFT code", "energy_above_hull_meV_per_atom": 19, "magnetic_order": "none"}, "notes_on_the_results": {"notes": ["VASP then ran HSE06 on three of the defect's structures and on the perfect cell, with the atoms held. Those are the states that were stable in r²SCAN or might become so, and the hybrid hasn't tested any other charge. The valence-band top is the perfect cell's highest level, moved by r²SCAN's step from its k-point to the true top, and the gap of 3.1 eV is HSE06's by our DFT code.", "The study in r²SCAN has these doubts. A hole traps itself beside it by 0.49 eV, and in the perfect crystal by 0.35 eV, so the defect hardly binds it, and the energy and levels at a charge of 0 aren't counted. The hybrid ran only on its structures, so a level beside a charge of 0 isn't settled here either.", "As the Fermi level rises through the gap, the defect's charge seems to go from +1 to 0, then −1. (+1/0) isn't settled, and came out 0.21 eV above the valence-band top and 2.85 eV below the conduction-band bottom. (0/−1) isn't settled, and came out 0.31 eV above the valence-band top and 2.75 eV below the conduction-band bottom.", "Counting from the valence-band top, the study from r²SCAN's energies, in the same gap, has (0/−1) at 0.49 eV. That study's energy at a charge of 0 isn't plain r²SCAN's, whose self-interaction tends to spread a carrier. The trapped hole's energy is taken from its orbital, as calculated in the same structure without that carrier. Not all of that study's levels are settled.", "At a charge of −1, its 8 nearest O (at first 2.90 to 2.93 Å away) move about 0.1 Å outwards. At a charge of 0, with one unpaired electron and 52% of the atoms' spin on one O, its 8 nearest O (at first 2.90 to 2.93 Å away) move about 0.1 Å outwards. At a charge of +1, its 8 nearest O (at first 2.90 to 2.93 Å away) move by up to 0.1 Å outwards and 0.3 Å inwards, and two O have formed a bond of 1.53 Å.", "At a charge of +1, HSE06 leaves a force of 1.1 eV/Å, net of any in the perfect cell, on an atom, so that state might gain up to some tenths of an eV by relaxing. With self-interaction taken out, the study in r²SCAN traps a hole 0.49 eV from the valence-band top, at a charge of 0. Methods can differ by half an eV or more on such a carrier, even on one structure.", "No starting structure put a second hole into the first one's distortion, so a state with two may lie lower than any here, which would deepen its level or add one.", "The remaining notes are on the crystal's structure and ground state.", "The crystal's relaxation moved far from the starting structure.", "Its volume ends 17% larger and its cell's c ends 28% longer than in the measured structure from which it began, which is beyond the usual error.", "The crystal lies 19 meV per atom above another structure of this formula, a measured one (COD 1530739) in space group P-1."], "on_the_method": {"known_error": "This sort of defect wasn't checked systematically, but donors' levels deeper than 0.1 eV were 0.3 eV from measured ones on average, and anion vacancies' 0.5 eV."}}, "run_times": {"this_property": ["Our DFT code, r²SCAN single point (5 atoms, 100 k-points): 6 s on 4 vCPUs (Intel Xeon).", "Our DFT code, HSE06 single point with band energies (5 atoms, 108 k-points, bands at 2 k-points): 11 s on 16 vCPUs (AMD EPYC).", "Our DFT code, r²SCAN single point with band energies (5 atoms, 216 k-points, bands at 4 k-points): 11 s on 4 vCPUs (Intel Xeon).", "Our DFT code, r²SCAN DFPT Γ-point phonons, permittivity and Born charges with their ground state (5 atoms, 100 k-points, further k-points of its own for the field's response): 63 s on 4 vCPUs (Intel Xeon).", "pydefect, finite-size charge corrections, 14 runs: 2 to 5 s each on 4 vCPUs, summing to 40 s.", "Its runs, timed or not, include those on the perfect crystal, and the semilocal search for the defect's structures."]}}